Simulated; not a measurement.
{"formula": "PtSn2", "space_group": "Fm-3m", "property": "core-level binding energy in X-ray photoemission", "of": {"line": "Pt 4f7/2"}, "method": {"name": "HSE06 without the valence electrons' spin–orbit coupling, with a core electron lifted to the Fermi level on one atom in a supercell of 24 atoms, and the valence electrons relaxed (ΔSCF)", "program": "dft", "known_error": "In our tests without moments, this calculation in HSE06 put 15 measured lines of elements past Ti too low by 0.4 to 2.8 eV, so only differences between one element's crystals should be set against measurements."}, "notes": ["The energies are the calculation's own, with no measured line to set their scale. In the supercell, the DFT code's search for a lower state of the electrons was off. Satellites, vibrations and surfaces are left out."], "structure": {"cell": {"a": 6.48}, "sites": [["Pt", "4a", 0, 0, 0], ["Sn", "8c", 0.25, 0.25, 0.25]], "relaxed_in": "r²SCAN", "starting_structure": "a measured one from the Crystallography Open Database"}, "values": {"binding_energy_from_the_fermi_level_eV": 71.05, "counted_from": "the Fermi level"}, "ground_state": {"method": "r²SCAN", "program": "dft", "energy_above_hull_meV_per_atom": 0, "magnetic_order": "none"}, "notes_on_the_results": {"notes": ["The same calculation in plain r²SCAN gives 72.13 eV. Part of that difference is the core's own, and alike in all of the element's crystals.", "The energies include −0.19 eV, by which a finer search of the k-points moves their zero in the ground state's own functional."]}, "run_times": {"this_property": ["HSE06 single point (3 atoms, 8×8×8 k-mesh): 13 s on 16 vCPUs (AMD EPYC).", "HSE06 ΔSCF core-level binding energy from a ground state and a spin-polarised core-hole run (24 atoms, 4×4×4 k-mesh): 6.4 min on 16 vCPUs (AMD EPYC).", "r²SCAN single point (3 atoms, 8×8×8 k-mesh): 3 s on 4 vCPUs (AMD EPYC).", "r²SCAN ΔSCF core-level binding energy from a ground state and a spin-polarised core-hole run (24 atoms, 4×4×4 k-mesh): 19 s on 16 vCPUs (AMD EPYC).", "Together these used 1.9 vCPU-hours."]}}